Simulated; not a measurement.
{"material": "amorphous Ge₀.₆Mg₀.₄O₁.₃₇N₀.₁₅ on SiGe₃", "family": "amorphous insulators on silicon, germanium and other cubic channels", "design": {"channel": "SiGe3", "host": "Ge", "guest": "Mg", "share": 0.4, "nitrogen": 0.1}, "what": "one periodic stack of amorphous Ge₀.₆Mg₀.₄O₁.₃₇N₀.₁₅ and SiGe₃(001), with two interfaces", "formula": "Mg23Ge98N10O92Si24", "method": "A stack is periodic, with two abrupt interfaces on SiGe₃(001), and has no native oxide, interlayer, hydrogen or fixed charge. The insulator has just enough extra anions to take the electrons of the faces' cut bonds. The channel is an unstrained, ordered cell of eight atoms, and not a random alloy. The insulator was melted and quenched between the faces by the learned potential PET-MAD, with every mass set to 25 u, under restraints that keep the channel whole, its back bonds free of anions, the anions apart and the film unpolarised. Then r²SCAN relaxed it for up to about eight steps at one k-point, with the channel's inner planes held, and lined up the two sides by the potentials at their atoms. The insulator's edges are medians over 6 cells of the glass alone, which PET-MAD quenched and r²SCAN relaxed. They are from PBE0 with 1/ε∞ of exact exchange, in one snapshot of PET-MAD's zero-point and 300 K vibrations. The channel's edges are HSE06's at r²SCAN's lattice, with the valence edge raised as spin–orbit coupling raises r²SCAN's. The code is our DFT code, but for the channel's lattice and spin–orbit shift and the glass's ε∞, which are VASP's.", "check_against_measurements": {"summary": "This method failed its check, against internal photoemission from one group on 12 channels and photoemission from seven groups on silicon. Between channels, a change in the insulator's conduction edge over the channel's valence edge was 0.68 eV off (root mean square), where 0.5 was allowed and predicting no change gives 0.70. A change of insulator was 0.69 eV off for electrons, against 0.64, and 0.87 for holes, against 0.92. Without silica, both were about twice as far off as predicting no change. Against internal photoemission, the conduction edges of insulators other than silica lay 0.5 eV too low on silicon, on average, and 0.5 eV too high on germanium. Barriers for holes were 0.7 eV too high on average, and Al₂O₃'s and HfO₂'s on silicon 0.9 to 2.3 eV too high. Nine of the alloy channels weren't compared, SiGe among them. The channel's gap, which the barrier for electrons subtracts, is unchecked, as are the density, the permittivity and the bonds.", "properties": {}}, "caveats": ["The potential feels no long-range field, and it sets where the ions near the interface end up, and so the interface's dipole. Melting eight pairs again in r²SCAN moved their mean barriers by up to 0.7 eV, and the standard errors leave that out.", "A stack has a gap if r²SCAN gives it over 0.3 eV at its one k-point. The others are averaged in, and the mean is unsound if they are the majority.", "By our own rule, a cell is partly crystallised if its cations' strongest Bragg peak is over half a perfect crystal's. Glassy ones have 0.15 to 0.4 of it, and some lie between.", "The hybrid's gaps of these glasses can miss those of real films by about 2 eV either way. Silica's is 9.9 eV against a measured 8.9 (Afanas'ev and Stesmans, 2000)."], "this_stack": {"electron_barrier_ev": 1.749, "hole_barrier_ev": 2.932, "r2scan_gap_at_one_k_point_ev": 0.034}, "mean_of_all_stacks": {"electron_barrier_ev": 1.176, "hole_barrier_ev": 3.507, "percent_with_a_gap": 50.0}, "partly_crystallised": false, "strongest_bragg_peak_of_the_cations": 0.211, "mean_atom_of_the_channel_faces": {"bonds_to_insulator_anions": 2.0, "bonds_to_insulator_cations": 0.125, "bonds_along_the_face": 0.0, "share_with_under_four_bonds": 0.0}, "largest_force_left_ev_angstrom": 0.145, "quench_ps": 15.0, "structure_from_learned_potential": {"lattice_angstrom": [[11.229, 0.0, 0.0], [0.0, 11.229, 0.0], [0.0, 0.0, 33.041]], "sites_fractional": [["Ge", 0.9915, 0.9869, 0.4161], ["Ge", 0.2716, 0.2825, 0.4291], ["Ge", 0.0239, 0.5157, 0.4246], ["Ge", 0.228, 0.7345, 0.4258], ["Ge", 0.5368, 0.0238, 0.4223], ["Ge", 0.7407, 0.2428, 0.4247], ["Ge", 0.5057, 0.4841, 0.43], ["Ge", 0.8002, 0.7638, 0.4349], ["Ge", 0.3738, 0.1261, 0.3859], ["Ge", 0.3806, 0.6222, 0.3873], ["Ge", 0.8729, 0.1285, 0.3795], ["Ge", 0.8786, 0.6244, 0.3828], ["Si", 0.1373, 0.3826, 0.3819], ["Si", 0.1267, 0.8677, 0.3785], ["Si", 0.6266, 0.3762, 0.3816], ["Si", 0.6432, 0.8669, 0.3872], ["Si", 0.2509, 0.9997, 0.3416], ["Si", 0.2566, 0.5051, 0.3409], ["Si", 0.7482, 0.9969, 0.3409], ["Si", 0.75, 0.5008, 0.3414], ["Ge", 0.0066, 0.2558, 0.3412], ["Ge", 0.0, 0.7472, 0.3384], ["Ge", 0.4996, 0.2506, 0.341], ["Ge", 0.5055, 0.752, 0.3441], ["Ge", 0.1264, 0.1236, 0.2974], ["Ge", 0.3736, 0.3764, 0.2974], ["Ge", 0.1264, 0.6236, 0.2974], ["Ge", 0.3736, 0.8764, 0.2974], ["Ge", 0.6264, 0.1236, 0.2974], ["Ge", 0.8736, 0.3764, 0.2974], ["Ge", 0.6264, 0.6236, 0.2974], ["Ge", 0.8736, 0.8764, 0.2974], ["Ge", 0.0014, 0.9986, 0.2539], ["Ge", 0.2486, 0.2514, 0.2539], ["Ge", 0.0014, 0.4986, 0.2539], ["Ge", 0.2486, 0.7514, 0.2539], ["Ge", 0.5014, 0.9986, 0.2539], ["Ge", 0.7486, 0.2514, 0.2539], ["Ge", 0.5014, 0.4986, 0.2539], ["Ge", 0.7486, 0.7514, 0.2539], ["Ge", 0.3736, 0.1236, 0.2115], ["Ge", 0.3736, 0.6236, 0.2115], ["Ge", 0.8736, 0.1236, 0.2115], ["Ge", 0.8736, 0.6236, 0.2115], ["Si", 0.1264, 0.3764, 0.2115], ["Si", 0.1264, 0.8764, 0.2115], ["Si", 0.6264, 0.3764, 0.2115], ["Si", 0.6264, 0.8764, 0.2115], ["Si", 0.2486, 0.9986, 0.1699], ["Si", 0.2486, 0.4986, 0.1699], ["Si", 0.7486, 0.9986, 0.1699], ["Si", 0.7486, 0.4986, 0.1699], ["Ge", 0.0014, 0.2514, 0.1699], ["Ge", 0.0014, 0.7514, 0.1699], ["Ge", 0.5014, 0.2514, 0.1699], ["Ge", 0.5014, 0.7514, 0.1699], ["Ge", 0.1264, 0.1236, 0.1274], ["Ge", 0.3736, 0.3764, 0.1274], ["Ge", 0.1264, 0.6236, 0.1274], ["Ge", 0.3736, 0.8764, 0.1274], ["Ge", 0.6264, 0.1236, 0.1274], ["Ge", 0.8736, 0.3764, 0.1274], ["Ge", 0.6264, 0.6236, 0.1274], ["Ge", 0.8736, 0.8764, 0.1274], ["Ge", 0.0006, 0.9999, 0.0834], ["Ge", 0.251, 0.2497, 0.0812], ["Ge", 0.0027, 0.4976, 0.0852], ["Ge", 0.2529, 0.7476, 0.0854], ["Ge", 0.4939, 0.0076, 0.0838], ["Ge", 0.7473, 0.2546, 0.084], ["Ge", 0.5046, 0.4979, 0.0823], ["Ge", 0.7462, 0.7544, 0.0825], ["Ge", 0.3711, 0.1233, 0.0349], ["Ge", 0.3764, 0.6236, 0.0414], ["Ge", 0.8705, 0.1261, 0.0426], ["Ge", 0.8738, 0.6186, 0.0438], ["Si", 0.1253, 0.3793, 0.0415], ["Si", 0.1299, 0.8721, 0.0452], ["Si", 0.6393, 0.3872, 0.0392], ["Si", 0.6214, 0.8888, 0.0431], ["Si", 0.2545, 0.9647, 0.9982], ["Si", 0.229, 0.5228, 0.0018], ["Si", 0.7292, 0.0247, 0.0009], ["Si", 0.7835, 0.489, 0.9956], ["Ge", 0.9677, 0.281, 0.0016], ["Ge", 0.0221, 0.7272, 0.0042], ["Ge", 0.5334, 0.2444, 0.9974], ["Ge", 0.4733, 0.7843, 0.0024], ["O", 0.4695, 0.9118, 0.6781], ["O", 0.8231, 0.0, 0.6103], ["O", 0.4443, 0.7454, 0.7328], ["Mg", 0.7946, 0.4734, 0.4859], ["N", 0.8134, 0.2775, 0.5733], ["O", 0.6832, 0.8442, 0.8303], ["O", 0.0723, 0.932, 0.5918], ["Ge", 0.536, 0.5462, 0.6167], ["O", 0.4404, 0.8359, 0.8679], ["Mg", 0.8609, 0.1441, 0.8315], ["O", 0.0539, 0.8237, 0.5004], ["O", 0.2051, 0.2718, 0.4773], ["O", 0.4708, 0.2299, 0.7796], ["Mg", 0.157, 0.7777, 0.6119], ["Mg", 0.6495, 0.2026, 0.6728], ["Ge", 0.8637, 0.8529, 0.9319], ["O", 0.9513, 0.2347, 0.786], ["O", 0.1239, 0.3679, 0.9079], ["Ge", 0.7526, 0.9421, 0.7138], ["O", 0.9768, 0.1664, 0.5282], ["O", 0.7491, 0.8197, 0.6817], ["Ge", 0.1796, 0.2602, 0.6896], ["O", 0.5204, 0.6557, 0.8099], ["Ge", 0.6457, 0.9589, 0.7945], ["Mg", 0.1131, 0.1302, 0.4956], ["Mg", 0.8073, 0.6684, 0.6472], ["O", 0.3628, 0.4654, 0.8832], ["Mg", 0.4857, 0.4897, 0.8331], ["Ge", 0.7171, 0.3748, 0.881], ["O", 0.6319, 0.6443, 0.6415], ["O", 0.6042, 0.8677, 0.6019], ["O", 0.5541, 0.7782, 0.9543], ["O", 0.6462, 0.1342, 0.9862], ["O", 0.8732, 0.472, 0.8102], ["Ge", 0.3241, 0.0692, 0.5551], ["O", 0.0062, 0.9948, 0.6678], ["O", 0.2189, 0.122, 0.6684], ["Mg", 0.09, 0.1062, 0.7752], ["Mg", 0.9029, 0.137, 0.6582], ["Ge", 0.0826, 0.595, 0.7123], ["O", 0.836, 0.2731, 0.8734], ["O", 0.3674, 0.516, 0.7839], ["Ge", 0.5632, 0.9551, 0.5146], ["Mg", 0.6376, 0.6404, 0.5158], ["O", 0.4849, 0.9147, 0.7915], ["O", 0.7405, 0.5901, 0.9643], ["Mg", 0.33, 0.914, 0.8234], ["O", 0.6123, 0.4119, 0.6083], ["Mg", 0.0809, 0.4807, 0.5178], ["Mg", 0.9527, 0.8609, 0.7862], ["O", 0.0062, 0.5185, 0.6702], ["Mg", 0.1547, 0.7191, 0.8312], ["N", 0.4992, 0.3008, 0.944], ["Ge", 0.2414, 0.1781, 0.8488], ["O", 0.0706, 0.9486, 0.7476], ["Mg", 0.0079, 0.542, 0.5997], ["O", 0.4779, 0.1902, 0.6932], ["O", 0.8756, 0.4452, 0.7296], ["N", 0.6871, 0.1005, 0.8155], ["Ge", 0.4144, 0.1774, 0.9216], ["O", 0.9842, 0.0117, 0.8213], ["O", 0.2082, 0.5889, 0.6087], ["Ge", 0.9737, 0.2544, 0.5727], ["Mg", 0.2298, 0.4116, 0.7739], ["N", 0.2443, 0.2573, 0.7395], ["O", 0.13, 0.6212, 0.4448], ["O", 0.034, 0.1645, 0.614], ["Ge", 0.273, 0.5156, 0.6528], ["O", 0.1314, 0.6202, 0.9878], ["Mg", 0.3297, 0.348, 0.5109], ["Ge", 0.9161, 0.3871, 0.6829], ["Ge", 0.4253, 0.4451, 0.9351], ["O", 0.3488, 0.214, 0.5453], ["O", 0.2847, 0.0348, 0.6054], ["O", 0.0884, 0.0693, 0.4441], ["O", 0.3814, 0.2033, 0.8701], ["O", 0.3956, 0.3774, 0.4517], ["O", 0.6016, 0.5349, 0.4677], ["O", 0.3505, 0.0233, 0.7376], ["O", 0.4496, 0.975, 0.5522], ["N", 0.3517, 0.8674, 0.9796], ["O", 0.802, 0.9128, 0.7638], ["Ge", 0.8633, 0.3588, 0.7738], ["O", 0.2384, 0.0771, 0.8098], ["Ge", 0.4577, 0.9074, 0.7324], ["O", 0.6094, 0.9692, 0.7377], ["O", 0.2834, 0.7584, 0.7961], ["O", 0.6764, 0.0427, 0.5396], ["O", 0.1727, 0.8707, 0.8581], ["O", 0.0068, 0.6208, 0.5447], ["O", 0.9775, 0.7756, 0.9562], ["Ge", 0.6164, 0.2352, 0.7996], ["O", 0.2191, 0.3713, 0.6543], ["O", 0.9566, 0.7492, 0.6243], ["O", 0.9148, 0.5284, 0.8882], ["Ge", 0.7558, 0.4226, 0.5851], ["N", 0.1306, 0.1154, 0.884], ["O", 0.0209, 0.2667, 0.6917], ["O", 0.7727, 0.081, 0.693], ["N", 0.4653, 0.6159, 0.573], ["O", 0.9706, 0.461, 0.471], ["O", 0.1903, 0.8761, 0.6612], ["O", 0.8832, 0.8978, 0.4428], ["O", 0.2587, 0.5014, 0.5273], ["Mg", 0.95, 0.3704, 0.9146], ["O", 0.2956, 0.462, 0.9641], ["Ge", 0.081, 0.8865, 0.6996], ["O", 0.8437, 0.5127, 0.618], ["O", 0.1548, 0.0127, 0.9659], ["Mg", 0.439, 0.8838, 0.9243], ["Ge", 0.0621, 0.9753, 0.8664], ["Mg", 0.4689, 0.8008, 0.5688], ["Ge", 0.9323, 0.7333, 0.5176], ["Ge", 0.9594, 0.5669, 0.8408], ["O", 0.219, 0.0019, 0.521], ["O", 0.5212, 0.5545, 0.9495], ["Ge", 0.3069, 0.6097, 0.5614], ["O", 0.2145, 0.328, 0.8299], ["O", 0.4778, 0.0444, 0.9281], ["O", 0.5887, 0.1085, 0.6248], ["O", 0.7524, 0.7667, 0.9114], ["O", 0.938, 0.9439, 0.8971], ["Mg", 0.7961, 0.1853, 0.5202], ["O", 0.8582, 0.832, 0.5516], ["Ge", 0.1335, 0.0362, 0.631], ["O", 0.6438, 0.1265, 0.441], ["O", 0.7991, 0.9555, 0.966], ["O", 0.1335, 0.5512, 0.8459], ["O", 0.9816, 0.71, 0.8198], ["Ge", 0.143, 0.1468, 0.9374], ["O", 0.1027, 0.5162, 0.7555], ["O", 0.0224, 0.7418, 0.7145], ["O", 0.4257, 0.5107, 0.6532], ["O", 0.2804, 0.2081, 0.9495], ["O", 0.4834, 0.9924, 0.4716], ["Ge", 0.6394, 0.6609, 0.9313], ["O", 0.5944, 0.6348, 0.8797], ["O", 0.7746, 0.2971, 0.4733], ["Ge", 0.2056, 0.4333, 0.8717], ["O", 0.808, 0.2954, 0.6624], ["Ge", 0.5628, 0.7602, 0.8479], ["O", 0.5756, 0.8028, 0.5186], ["Ge", 0.2035, 0.8403, 0.5145], ["Ge", 0.6678, 0.0081, 0.5957], ["Mg", 0.5877, 0.8044, 0.6573], ["O", 0.2262, 0.6135, 0.6905], ["Ge", 0.3891, 0.1782, 0.7371], ["O", 0.0124, 0.2138, 0.9541], ["Ge", 0.3951, 0.6692, 0.7763], ["N", 0.8128, 0.6826, 0.4829], ["O", 0.7135, 0.3132, 0.7664], ["Mg", 0.4167, 0.0647, 0.6534], ["N", 0.2697, 0.7691, 0.5586], ["O", 0.0512, 0.3899, 0.5689], ["Ge", 0.9222, 0.8811, 0.5968], ["N", 0.8761, 0.3895, 0.9752], ["O", 0.2847, 0.8016, 0.4703], ["O", 0.7339, 0.5099, 0.5407], ["O", 0.6019, 0.3503, 0.8382]]}, "structure_after_r2scan": {"lattice_angstrom": [[11.229, 0.0, 0.0], [0.0, 11.229, 0.0], [0.0, 0.0, 33.041]], "sites_fractional": [["Ge", 0.9897, 0.9811, 0.4156], ["Ge", 0.2656, 0.28, 0.4277], ["Ge", 0.0186, 0.5119, 0.4231], ["Ge", 0.2226, 0.7298, 0.4248], ["Ge", 0.529, 0.0196, 0.4204], ["Ge", 0.7349, 0.2359, 0.423], ["Ge", 0.4993, 0.4764, 0.4275], ["Ge", 0.7924, 0.7616, 0.4321], ["Ge", 0.3685, 0.1243, 0.3852], ["Ge", 0.3775, 0.6204, 0.3867], ["Ge", 0.8724, 0.1252, 0.3791], ["Ge", 0.8745, 0.6216, 0.3816], ["Si", 0.133, 0.3801, 0.3808], ["Si", 0.125, 0.8642, 0.3778], ["Si", 0.6235, 0.3714, 0.3801], ["Si", 0.6374, 0.8653, 0.386], ["Si", 0.2482, 0.9976, 0.3411], ["Si", 0.2539, 0.5034, 0.3407], ["Si", 0.7468, 0.9955, 0.3407], ["Si", 0.7472, 0.4979, 0.3405], ["Ge", 0.004, 0.2531, 0.3405], ["Ge", 0.9977, 0.7453, 0.3381], ["Ge", 0.4961, 0.2469, 0.3403], ["Ge", 0.5031, 0.7498, 0.3432], ["Ge", 0.1264, 0.1236, 0.2974], ["Ge", 0.3736, 0.3764, 0.2974], ["Ge", 0.1264, 0.6236, 0.2974], ["Ge", 0.3736, 0.8764, 0.2974], ["Ge", 0.6264, 0.1236, 0.2974], ["Ge", 0.8736, 0.3764, 0.2974], ["Ge", 0.6264, 0.6236, 0.2974], ["Ge", 0.8736, 0.8764, 0.2974], ["Ge", 0.0014, 0.9986, 0.2539], ["Ge", 0.2486, 0.2514, 0.2539], ["Ge", 0.0014, 0.4986, 0.2539], ["Ge", 0.2486, 0.7514, 0.2539], ["Ge", 0.5014, 0.9986, 0.2539], ["Ge", 0.7486, 0.2514, 0.2539], ["Ge", 0.5014, 0.4986, 0.2539], ["Ge", 0.7486, 0.7514, 0.2539], ["Ge", 0.3736, 0.1236, 0.2115], ["Ge", 0.3736, 0.6236, 0.2115], ["Ge", 0.8736, 0.1236, 0.2115], ["Ge", 0.8736, 0.6236, 0.2115], ["Si", 0.1264, 0.3764, 0.2115], ["Si", 0.1264, 0.8764, 0.2115], ["Si", 0.6264, 0.3764, 0.2115], ["Si", 0.6264, 0.8764, 0.2115], ["Si", 0.2486, 0.9986, 0.1699], ["Si", 0.2486, 0.4986, 0.1699], ["Si", 0.7486, 0.9986, 0.1699], ["Si", 0.7486, 0.4986, 0.1699], ["Ge", 0.0014, 0.2514, 0.1699], ["Ge", 0.0014, 0.7514, 0.1699], ["Ge", 0.5014, 0.2514, 0.1699], ["Ge", 0.5014, 0.7514, 0.1699], ["Ge", 0.1264, 0.1236, 0.1274], ["Ge", 0.3736, 0.3764, 0.1274], ["Ge", 0.1264, 0.6236, 0.1274], ["Ge", 0.3736, 0.8764, 0.1274], ["Ge", 0.6264, 0.1236, 0.1274], ["Ge", 0.8736, 0.3764, 0.1274], ["Ge", 0.6264, 0.6236, 0.1274], ["Ge", 0.8736, 0.8764, 0.1274], ["Ge", 0.9984, 0.0014, 0.0842], ["Ge", 0.2491, 0.2507, 0.0814], ["Ge", 0.0008, 0.4992, 0.0852], ["Ge", 0.2508, 0.7492, 0.0852], ["Ge", 0.4923, 0.0082, 0.0838], ["Ge", 0.7454, 0.2552, 0.0839], ["Ge", 0.5024, 0.499, 0.0827], ["Ge", 0.7451, 0.7549, 0.0832], ["Ge", 0.3675, 0.1232, 0.0344], ["Ge", 0.3726, 0.6228, 0.041], ["Ge", 0.868, 0.1253, 0.0424], ["Ge", 0.8712, 0.6206, 0.0434], ["Si", 0.122, 0.3788, 0.0411], ["Si", 0.1258, 0.8744, 0.0452], ["Si", 0.6337, 0.386, 0.0387], ["Si", 0.619, 0.887, 0.0433], ["Si", 0.2504, 0.9662, 0.9983], ["Si", 0.2231, 0.5237, 0.0017], ["Si", 0.7236, 0.0247, 0.0017], ["Si", 0.7779, 0.4884, 0.9964], ["Ge", 0.9636, 0.2814, 0.0017], ["Ge", 0.0192, 0.7306, 0.0043], ["Ge", 0.5276, 0.2429, 0.9966], ["Ge", 0.4692, 0.7848, 0.0031], ["O", 0.4627, 0.9034, 0.6773], ["O", 0.8074, 0.9876, 0.6073], ["O", 0.4181, 0.742, 0.7338], ["Mg", 0.7838, 0.4646, 0.4828], ["N", 0.7973, 0.266, 0.571], ["O", 0.6614, 0.838, 0.8263], ["O", 0.0553, 0.9217, 0.5905], ["Ge", 0.5173, 0.532, 0.6137], ["O", 0.4294, 0.8311, 0.8684], ["Mg", 0.8446, 0.1311, 0.8296], ["O", 0.0424, 0.8165, 0.4969], ["O", 0.1965, 0.2689, 0.4752], ["O", 0.4591, 0.2292, 0.7758], ["Mg", 0.1412, 0.7679, 0.6101], ["Mg", 0.6315, 0.1952, 0.666], ["Ge", 0.8549, 0.8518, 0.9327], ["O", 0.9389, 0.2232, 0.7855], ["O", 0.1106, 0.3589, 0.9067], ["Ge", 0.7439, 0.928, 0.7101], ["O", 0.9654, 0.1573, 0.5266], ["O", 0.7326, 0.8056, 0.6774], ["Ge", 0.1636, 0.2514, 0.6871], ["O", 0.5005, 0.648, 0.8108], ["Ge", 0.6057, 0.9583, 0.7973], ["Mg", 0.1056, 0.1268, 0.495], ["Mg", 0.7879, 0.6567, 0.6446], ["O", 0.3512, 0.4591, 0.8825], ["Mg", 0.4662, 0.4781, 0.8308], ["Ge", 0.7014, 0.3645, 0.8803], ["O", 0.6112, 0.6299, 0.6393], ["O", 0.5907, 0.8542, 0.5986], ["O", 0.5476, 0.776, 0.9544], ["O", 0.6415, 0.1339, 0.9861], ["O", 0.8656, 0.4657, 0.8082], ["Ge", 0.3112, 0.0582, 0.5542], ["O", 0.9903, 0.9849, 0.6684], ["O", 0.2027, 0.113, 0.6662], ["Mg", 0.0715, 0.088, 0.7747], ["Mg", 0.8821, 0.1222, 0.6563], ["Ge", 0.067, 0.5835, 0.709], ["O", 0.8195, 0.263, 0.8713], ["O", 0.3507, 0.5088, 0.7828], ["Ge", 0.5489, 0.9449, 0.5121], ["Mg", 0.6335, 0.6355, 0.5115], ["O", 0.4525, 0.9213, 0.7911], ["O", 0.733, 0.5901, 0.9656], ["Mg", 0.3071, 0.9072, 0.8247], ["O", 0.5949, 0.3991, 0.6038], ["Mg", 0.0678, 0.4679, 0.5164], ["Mg", 0.9516, 0.8463, 0.7836], ["O", 0.9864, 0.5069, 0.6678], ["Mg", 0.1404, 0.7117, 0.836], ["N", 0.4897, 0.2983, 0.943], ["Ge", 0.2286, 0.1714, 0.8472], ["O", 0.0849, 0.9296, 0.7477], ["Mg", 0.9887, 0.5354, 0.597], ["O", 0.466, 0.1868, 0.6884], ["O", 0.8609, 0.4322, 0.7282], ["N", 0.6664, 0.0944, 0.8145], ["Ge", 0.404, 0.1754, 0.9205], ["O", 0.972, 0.0, 0.8203], ["O", 0.1897, 0.5784, 0.6056], ["Ge", 0.9575, 0.2435, 0.5716], ["Mg", 0.2155, 0.4041, 0.7715], ["N", 0.2375, 0.2582, 0.735], ["O", 0.1229, 0.6179, 0.4429], ["O", 0.0155, 0.1521, 0.6129], ["Ge", 0.2538, 0.501, 0.6489], ["O", 0.1267, 0.6224, 0.9879], ["Mg", 0.3216, 0.3404, 0.5099], ["Ge", 0.9021, 0.3734, 0.6818], ["Ge", 0.4165, 0.4431, 0.9346], ["O", 0.334, 0.203, 0.5434], ["O", 0.2698, 0.0228, 0.604], ["O", 0.087, 0.0627, 0.4435], ["O", 0.3706, 0.1899, 0.8683], ["O", 0.3901, 0.3713, 0.45], ["O", 0.5968, 0.5267, 0.4646], ["O", 0.3438, 0.0234, 0.7318], ["O", 0.4348, 0.9623, 0.5494], ["N", 0.3465, 0.8658, 0.9807], ["O", 0.8381, 0.9169, 0.75], ["Ge", 0.8541, 0.3495, 0.7732], ["O", 0.2221, 0.0697, 0.8085], ["Ge", 0.4444, 0.901, 0.731], ["O", 0.6066, 0.9302, 0.7416], ["O", 0.2657, 0.7484, 0.7997], ["O", 0.663, 0.0308, 0.5369], ["O", 0.1586, 0.8658, 0.8607], ["O", 0.9946, 0.6116, 0.5412], ["O", 0.9723, 0.7771, 0.956], ["Ge", 0.6012, 0.232, 0.7982], ["O", 0.1916, 0.3601, 0.6494], ["O", 0.94, 0.7351, 0.6207], ["O", 0.9002, 0.5173, 0.8875], ["Ge", 0.7396, 0.4123, 0.5814], ["N", 0.1178, 0.1116, 0.883], ["O", 0.0054, 0.2538, 0.6914], ["O", 0.7401, 0.0656, 0.6863], ["N", 0.4466, 0.6054, 0.5711], ["O", 0.9613, 0.4542, 0.4683], ["O", 0.1741, 0.8691, 0.6588], ["O", 0.8779, 0.8935, 0.4403], ["O", 0.2439, 0.4908, 0.5252], ["Mg", 0.9366, 0.3616, 0.9145], ["O", 0.2853, 0.4652, 0.9625], ["Ge", 0.068, 0.8761, 0.699], ["O", 0.8243, 0.5056, 0.6137], ["O", 0.1527, 0.0124, 0.9651], ["Mg", 0.4312, 0.881, 0.9248], ["Ge", 0.0476, 0.9716, 0.8666], ["Mg", 0.4546, 0.7883, 0.5655], ["Ge", 0.922, 0.7253, 0.5144], ["Ge", 0.947, 0.558, 0.8406], ["O", 0.2051, 0.9938, 0.52], ["O", 0.5132, 0.5516, 0.9492], ["Ge", 0.2894, 0.6006, 0.5593], ["O", 0.2058, 0.3221, 0.8288], ["O", 0.466, 0.0427, 0.9295], ["O", 0.5683, 0.0974, 0.6195], ["O", 0.7452, 0.7648, 0.9118], ["O", 0.9231, 0.9457, 0.8973], ["Mg", 0.7841, 0.173, 0.5183], ["O", 0.8456, 0.8225, 0.5481], ["Ge", 0.117, 0.0243, 0.6302], ["O", 0.6387, 0.1193, 0.4387], ["O", 0.7925, 0.9549, 0.9667], ["O", 0.1203, 0.5421, 0.8459], ["O", 0.9702, 0.7025, 0.821], ["Ge", 0.1334, 0.1457, 0.9363], ["O", 0.088, 0.5057, 0.7524], ["O", 0.0086, 0.7302, 0.7112], ["O", 0.406, 0.4883, 0.6489], ["O", 0.2696, 0.2117, 0.947], ["O", 0.4724, 0.9899, 0.4694], ["Ge", 0.6326, 0.6581, 0.9317], ["O", 0.5893, 0.6308, 0.8801], ["O", 0.7672, 0.2884, 0.4717], ["Ge", 0.194, 0.4248, 0.8711], ["O", 0.7943, 0.2846, 0.66], ["Ge", 0.5484, 0.7505, 0.8483], ["O", 0.5599, 0.7922, 0.5149], ["Ge", 0.1901, 0.8335, 0.5129], ["Ge", 0.6519, 0.9958, 0.5929], ["Mg", 0.573, 0.7923, 0.6542], ["O", 0.2097, 0.6005, 0.6864], ["Ge", 0.3794, 0.1783, 0.7327], ["O", 0.0022, 0.2095, 0.9541], ["Ge", 0.3747, 0.6629, 0.7772], ["N", 0.8036, 0.6766, 0.4794], ["O", 0.7037, 0.3063, 0.7669], ["Mg", 0.4004, 0.0538, 0.6522], ["N", 0.2531, 0.7599, 0.5567], ["O", 0.033, 0.3801, 0.5673], ["Ge", 0.9061, 0.8685, 0.5943], ["N", 0.87, 0.3883, 0.9759], ["O", 0.2766, 0.797, 0.4695], ["O", 0.7199, 0.4998, 0.5369], ["O", 0.5838, 0.3437, 0.8372]]}, "definitions": "The barrier for holes is the channel's valence edge less the insulator's, and that for electrons is the insulator's conduction edge less the channel's. By our own rule, the glass's valence edge passes over one filled level for every 20 anions, which in oxides usually puts it 0.2 to 0.7 eV under the highest, and with nitrogen can put it further. Its conduction edge passes over up to as many empty levels that are spread over fewer than ten atoms.", "run_times": ["r²SCAN and HSE06 on the channel's crystal in our DFT code (8 atoms): 227 s on 16 vCPUs (AMD EPYC).", "melt, quench and vibrations of the glass with PET-MAD, 6 runs (121 atoms): 3,193 to 3,471 s each on 4 vCPUs (AMD EPYC).", "r²SCAN relaxation of the glass in our DFT code, 6 runs (121 atoms): 292 to 993 s each on 16 vCPUs (AMD EPYC, Intel Xeon).", "levels of the glass in our DFT code, once with HSE06 and twice with dielectric-dependent PBE0, 6 runs (121 atoms): 410 to 2,894 s each on 16 vCPUs (AMD EPYC, Intel Xeon).", "melt and quench of the insulator on the channel with PET-MAD, 10 runs (247 atoms): 771 to 1,704 s each on 16 vCPUs (AMD EPYC, Intel Xeon).", "r²SCAN relaxation of the stack in our DFT code, 10 runs (247 atoms): 193 to 1,068 s each on 16 vCPUs (Intel Xeon)."]}